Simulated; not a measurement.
{"formula": "Sr2InMoO6", "space_group": "I4/mmm", "property": "orbital make-up of the electronic states", "method": {"name": "r²SCAN+U (U = 2.7 eV on Mo), with Löwdin's projections of the states", "program": "our DFT code", "known_error": "In our tests on eleven compounds of Cr to Ni, VASP's U, which acts on other orbitals than our DFT code's, gave the d states 1 to 9 points more of the valence edge, in one made the lowest empty state another band's, and moved the d states' centre up by up to 0.4 eV and the anion's p down by up to 0.6 in the five where those were compared, while another choice of orbitals often changes a share by 10 to 60% of itself."}, "notes": ["Our DFT code projects the states on free atoms' orbitals, made orthogonal by Löwdin's method, and our own script averages over energy, so counts and shares are approximate.", "A shell's centre is the mean energy of the middle 80% of its filled states, over all its element's atoms, and its marks are the means around their 10% and 90% points. Its count includes its share of the bonds, so a formally empty shell has one too.", "What a shell has below the lowest energy that is counted, as in the 2s bands of N, O and F, is left out, so its count can be short.", "Energies are from the valence-band top, and states are counted down to −12 eV, or −17 for In 5s. A shell may have gaps between its marks, so its centre is a mean and needn't be a level. Weight in a distant band can pull a mark far out, and the centre too.", "The U lowers the filled states of the shell that it acts on and raises the empty ones, so these figures depend on its size.", "The shares of the highest filled and the lowest empty state are means over any states that are degenerate with them. Those within 0.3 eV can differ, since a flatter band nearby can outweigh that state.", "The rest of the states lies in shells that aren't named, such as most elements' outer s, or in no orbital, as between the atoms. Most metals' empty p shells aren't projected on, so their neighbours' counts and shares take in part of that weight.", "The empty d shell of Sr is projected on for the shares, and not for the counts.", "The d shell of Sr is wide enough to take in part of the neighbours' states, so its weight in the filled states can be too high.", "These states are calculated without spin–orbit coupling, which would split In 5p.", "The remaining notes are on the crystal's structure and ground state.", "The gap in r²SCAN+U may be too narrow, but a U on Mo or W can also open a gap in a crystal that is really a metal.", "r²SCAN+U can choose the wrong magnetic order, or give one to a crystal that really has none.", "A U can give moments to a compound with one d electron that really has none, as it does the metal SrVO₃, and VO₂, whose ions really pair."], "caution": "The crystal's structure or ground state is in some doubt; see the notes after the results.", "structure": {"cell": {"a": 5.798, "c": 8.01}, "sites": [["Sr", "4d", 0, 0.5, 0.25], ["In", "2a", 0, 0, 0], ["Mo", "2b", 0, 0, 0.5], ["O", "4e", 0, 0, 0.2642], ["O", "8h", 0.2572, 0.2572, 0]], "relaxed_in": "r²SCAN+U (U = 2.7 eV on Mo)", "starting_structure": "a calculated one from the Alexandria database"}, "values": {"filled_shells": {"In 5s": {"electrons_per_atom": 0.5, "centre_eV": -7.31, "lower_mark_eV": -7.9, "upper_mark_eV": -5.2}, "In 5p": {"electrons_per_atom": 0.7, "centre_eV": -5.17, "lower_mark_eV": -6.6, "upper_mark_eV": -2.9}, "Mo 4d": {"electrons_per_atom": 3.5, "centre_eV": -5.17, "lower_mark_eV": -6.7, "upper_mark_eV": -1.0}, "O 2p": {"electrons_per_atom": 5.1, "centre_eV": -3.68, "lower_mark_eV": -6.2, "upper_mark_eV": -2.1}}, "shares_within_0.3_eV_of_the_valence_band_top_percent": {"Mo 4d": 47, "O 2p": 44, "Sr 4d": 4, "In 5p": 1, "the rest": 4}, "shares_within_0.3_eV_of_the_conduction_band_bottom_percent": {"Mo 4d": 65, "O 2p": 23, "Sr 4d": 5, "In 5p": 1, "the rest": 5}, "shares_of_the_highest_filled_state_percent": {"O 2p": 50, "Mo 4d": 44, "In 5p": 1, "Sr 4d": 1, "the rest": 3}, "shares_of_the_lowest_empty_state_percent": {"Mo 4d": 66, "O 2p": 21, "Sr 4d": 7, "the rest": 6}}, "ground_state": {"method": "r²SCAN+U", "program": "our DFT code", "energy_above_hull_meV_per_atom": 48, "magnetic_order": "antiferromagnetic"}, "notes_on_the_results": {"notes": ["The remaining notes are on the crystal's structure and ground state.", "The electrons with a U may settle in several states, and this is the lowest that a search found in this cell."]}, "run_times": {"this_property": ["Our DFT code, r²SCAN+U single point with density of states, 2 runs (20 atoms, 75 k-points, 700-point k-mesh for the density of states, spin-polarised): 41 to 73 s each on 16 vCPUs.", "Of these, the runs added for the analysis of the shells (methods run: r²SCAN+U) used 19 vCPU-minutes.", "Of these, the runs added for the analysis of the band edges (methods run: r²SCAN+U) used 11 vCPU-minutes.", "A calculation may also rest on runs that weren't added for it."]}}